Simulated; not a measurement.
{"series": "on several surfaces: first AlMe₃ monomer binds at X–H and loses Me as CH₄; then H₂O replaces the grafted group's Me with OH, releasing CH₄ (twice); and in this step the grafted group loses OH as H₂O to another X–H", "what_changes": "the surface", "about": "These values are gathered from the members' own records, and the series may have further members that aren't given here. A pair of members is compared in the methods that have both. The methods disagree on it if two put it in opposite orders, each by more than any stated margin, and it's otherwise too close to tell if one is within that margin. Signs are counted likewise. A percentage is null where the mean size is within the margin. Agreement between methods doesn't show that they're right.", "quantities": [{"quantity": "the barrier from the lowest earlier minimum on the surface to the saddle, in eV", "methods_and_checks": [{"for": ["amorphous SiO₂ with 4.1 OH per nm²"], "about": "Plane-wave PAW DFT on slabs in VASP 6.6.1, with no zero-point terms. A learned potential proposed the structures, r²SCAN+rVV10 converged them, and any other method is a single point on those. This sort of step hasn't been checked against measurements. Where 17 of our saddles' energies from the gas were set against experiments, mostly for small molecules on silicon and metals, r²SCAN+rVV10 was off by 0.38 eV on average (70% of their mean size), and too low in 16. On the same structures the error was 0.30 eV (55%) in rev-vdW-DF2, 0.28 eV (51%) in RPBE. These checks, and any counts of repeated searches, are from calculations in our DFT code, another code. On our DFT code's structures for 81 cases, VASP's barriers and energies differed from that code's by a mean 0.016 eV in r²SCAN+rVV10 (1.4% of their mean size), by 0.009 eV or less in HSE06-D3(BJ) and RPBE (under 1%), and by 0.031 eV in rev-vdW-DF2 (3%). In the 38 quickest of 64 cases that were repeated whole, r²SCAN+rVV10's values differed by a median 0.013 eV (1%). But three of those searches ended with another path or site, and had values up to fourfold, or 1.5 eV, apart. RPBE has no dispersion term, so can put a state that dispersion binds, as it does a large adsorbed molecule, far too high. The methods' agreement is therefore also counted without it. A value “on a cluster” is a hybrid's on the slab, corrected to the named method on a cluster that is cut from it, and so isn't independent of that hybrid's."}, {"for": ["hydroxylated α-Al₂O₃(0001), with 15.3 bridging OH per nm²"], "about": "Plane-wave PAW DFT on slabs in VASP 6.6.1, with no zero-point terms. A learned potential proposed the structures, r²SCAN+rVV10 converged them, and any other method is a single point on those. This sort of step hasn't been checked against measurements. Where 17 of our saddles' energies from the gas were set against experiments, mostly for small molecules on silicon and metals, r²SCAN+rVV10 was off by 0.38 eV on average (70% of their mean size), and too low in 16. On the same structures the error was 0.30 eV (55%) in rev-vdW-DF2, 0.28 eV (51%) in RPBE. These checks, and any counts of repeated searches, are from calculations in our DFT code, another code. On our DFT code's structures for 81 cases, VASP's barriers and energies differed from that code's by a mean 0.016 eV in r²SCAN+rVV10 (1.4% of their mean size), by 0.009 eV or less in HSE06-D3(BJ) and RPBE (under 1%), and by 0.031 eV in rev-vdW-DF2 (3%). In the 38 quickest of 64 cases that were repeated whole, r²SCAN+rVV10's values differed by a median 0.013 eV (1%). But three of those searches ended with another path or site, and had values up to fourfold, or 1.5 eV, apart. RPBE has no dispersion term, so can put a state that dispersion binds, as it does a large adsorbed molecule, far too high. The methods' agreement is therefore also counted without it."}], "members": [{"member": "amorphous SiO₂ with 4.1 OH per nm²", "note": "Its first exchange was kept to paired silanols, and so may be at another site than that exchange's own record has. It lies at whichever site of one amorphous patch its own search chose, so a difference from another member can be that of their sites.", "r²SCAN+rVV10": 0.59, "CCSD(T) on a cluster": 0.73, "HSE06-D3(BJ)": 0.61, "rev-vdW-DF2": 0.58, "RPBE": 0.61, "ωB97M-V on a cluster": 0.7}, {"member": "hydroxylated α-Al₂O₃(0001), with 15.3 bridging OH per nm²", "note": "Its own record lists a doubt. Its largest rise ends at a product far above its lowest.", "r²SCAN+rVV10": 0.74, "HSE06-D3(BJ)": 0.77, "rev-vdW-DF2": 0.71, "RPBE": 0.75}], "agreement": {"margin": 0.03, "all methods but CCSD(T) on a cluster and RPBE and ωB97M-V on a cluster": {"on_each_member's_sign": {"agree": 2, "disagree": 0}, "on_each_pair's_order": {"agree": 1, "disagree": 0}}, "all methods": {"on_each_member's_sign": {"agree": 2, "disagree": 0}, "on_each_pair's_order": {"agree": 1, "disagree": 0}}, "HSE06-D3(BJ) against r²SCAN+rVV10": {"on_each_member's_sign": {"agree": 2, "disagree": 0}, "on_each_pair's_order": {"agree": 1, "disagree": 0}, "mean_difference": 0.025, "mean_absolute_difference_as_percent_of_the_mean_size": 3.8, "mean_absolute_difference_in_changes_between_members_as_percent_of_their_mean_size": 6.7}, "rev-vdW-DF2 against r²SCAN+rVV10": {"on_each_member's_sign": {"agree": 2, "disagree": 0}, "on_each_pair's_order": {"agree": 1, "disagree": 0}, "mean_difference": -0.02, "mean_absolute_difference_as_percent_of_the_mean_size": 3.0, "mean_absolute_difference_in_changes_between_members_as_percent_of_their_mean_size": 13.3}, "RPBE against r²SCAN+rVV10": {"on_each_member's_sign": {"agree": 2, "disagree": 0}, "on_each_pair's_order": {"agree": 1, "disagree": 0}, "mean_difference": 0.015, "mean_absolute_difference_as_percent_of_the_mean_size": 2.3, "mean_absolute_difference_in_changes_between_members_as_percent_of_their_mean_size": 6.7}}}, {"quantity": "the largest rise on the whole way from the reactants to the products, any desorption included, in eV", "methods_and_checks": [{"for": ["amorphous SiO₂ with 4.1 OH per nm²"], "about": "Plane-wave PAW DFT on slabs in VASP 6.6.1, with no zero-point terms. A learned potential proposed the structures, r²SCAN+rVV10 converged them, and any other method is a single point on those. This sort of step hasn't been checked against measurements. Where 17 of our saddles' energies from the gas were set against experiments, mostly for small molecules on silicon and metals, r²SCAN+rVV10 was off by 0.38 eV on average (70% of their mean size), and too low in 16. On the same structures the error was 0.30 eV (55%) in rev-vdW-DF2, 0.28 eV (51%) in RPBE. These checks, and any counts of repeated searches, are from calculations in our DFT code, another code. On our DFT code's structures for 81 cases, VASP's barriers and energies differed from that code's by a mean 0.016 eV in r²SCAN+rVV10 (1.4% of their mean size), by 0.009 eV or less in HSE06-D3(BJ) and RPBE (under 1%), and by 0.031 eV in rev-vdW-DF2 (3%). In the 38 quickest of 64 cases that were repeated whole, r²SCAN+rVV10's values differed by a median 0.013 eV (1%). But three of those searches ended with another path or site, and had values up to fourfold, or 1.5 eV, apart. RPBE has no dispersion term, so can put a state that dispersion binds, as it does a large adsorbed molecule, far too high. The methods' agreement is therefore also counted without it. A value “on a cluster” is a hybrid's on the slab, corrected to the named method on a cluster that is cut from it, and so isn't independent of that hybrid's."}, {"for": ["hydroxylated α-Al₂O₃(0001), with 15.3 bridging OH per nm²"], "about": "Plane-wave PAW DFT on slabs in VASP 6.6.1, with no zero-point terms. A learned potential proposed the structures, r²SCAN+rVV10 converged them, and any other method is a single point on those. This sort of step hasn't been checked against measurements. Where 17 of our saddles' energies from the gas were set against experiments, mostly for small molecules on silicon and metals, r²SCAN+rVV10 was off by 0.38 eV on average (70% of their mean size), and too low in 16. On the same structures the error was 0.30 eV (55%) in rev-vdW-DF2, 0.28 eV (51%) in RPBE. These checks, and any counts of repeated searches, are from calculations in our DFT code, another code. On our DFT code's structures for 81 cases, VASP's barriers and energies differed from that code's by a mean 0.016 eV in r²SCAN+rVV10 (1.4% of their mean size), by 0.009 eV or less in HSE06-D3(BJ) and RPBE (under 1%), and by 0.031 eV in rev-vdW-DF2 (3%). In the 38 quickest of 64 cases that were repeated whole, r²SCAN+rVV10's values differed by a median 0.013 eV (1%). But three of those searches ended with another path or site, and had values up to fourfold, or 1.5 eV, apart. RPBE has no dispersion term, so can put a state that dispersion binds, as it does a large adsorbed molecule, far too high. The methods' agreement is therefore also counted without it."}], "members": [{"member": "amorphous SiO₂ with 4.1 OH per nm²", "note": "Its first exchange was kept to paired silanols, and so may be at another site than that exchange's own record has. It lies at whichever site of one amorphous patch its own search chose, so a difference from another member can be that of their sites.", "r²SCAN+rVV10": 1.59, "CCSD(T) on a cluster": 1.52, "HSE06-D3(BJ)": 1.5, "rev-vdW-DF2": 1.49, "RPBE": 1.23, "ωB97M-V on a cluster": 1.53}, {"member": "hydroxylated α-Al₂O₃(0001), with 15.3 bridging OH per nm²", "note": "Its own record lists a doubt. Its largest rise ends at a product far above its lowest.", "r²SCAN+rVV10": 1.03, "HSE06-D3(BJ)": 0.92, "rev-vdW-DF2": 0.89, "RPBE": 0.75}], "agreement": {"margin": 0.03, "all methods but CCSD(T) on a cluster and RPBE and ωB97M-V on a cluster": {"on_each_member's_sign": {"agree": 2, "disagree": 0}, "on_each_pair's_order": {"agree": 1, "disagree": 0}}, "all methods": {"on_each_member's_sign": {"agree": 2, "disagree": 0}, "on_each_pair's_order": {"agree": 1, "disagree": 0}}, "HSE06-D3(BJ) against r²SCAN+rVV10": {"on_each_member's_sign": {"agree": 2, "disagree": 0}, "on_each_pair's_order": {"agree": 1, "disagree": 0}, "mean_difference": -0.1, "mean_absolute_difference_as_percent_of_the_mean_size": 7.6, "mean_absolute_difference_in_changes_between_members_as_percent_of_their_mean_size": 3.6}, "rev-vdW-DF2 against r²SCAN+rVV10": {"on_each_member's_sign": {"agree": 2, "disagree": 0}, "on_each_pair's_order": {"agree": 1, "disagree": 0}, "mean_difference": -0.12, "mean_absolute_difference_as_percent_of_the_mean_size": 9.2, "mean_absolute_difference_in_changes_between_members_as_percent_of_their_mean_size": 7.1}, "RPBE against r²SCAN+rVV10": {"on_each_member's_sign": {"agree": 2, "disagree": 0}, "on_each_pair's_order": {"agree": 1, "disagree": 0}, "mean_difference": -0.32, "mean_absolute_difference_as_percent_of_the_mean_size": 24.4, "mean_absolute_difference_in_changes_between_members_as_percent_of_their_mean_size": 14.3}}}, {"quantity": "the reaction energy, in eV", "methods_and_checks": [{"for": ["amorphous SiO₂ with 4.1 OH per nm²"], "about": "Plane-wave PAW DFT on slabs in VASP 6.6.1, with no zero-point terms. A learned potential proposed the structures, r²SCAN+rVV10 converged them, and any other method is a single point on those. This sort of step hasn't been checked against measurements. Where 17 of our saddles' energies from the gas were set against experiments, mostly for small molecules on silicon and metals, r²SCAN+rVV10 was off by 0.38 eV on average (70% of their mean size), and too low in 16. On the same structures the error was 0.30 eV (55%) in rev-vdW-DF2, 0.28 eV (51%) in RPBE. These checks, and any counts of repeated searches, are from calculations in our DFT code, another code. On our DFT code's structures for 81 cases, VASP's barriers and energies differed from that code's by a mean 0.016 eV in r²SCAN+rVV10 (1.4% of their mean size), by 0.009 eV or less in HSE06-D3(BJ) and RPBE (under 1%), and by 0.031 eV in rev-vdW-DF2 (3%). In the 38 quickest of 64 cases that were repeated whole, r²SCAN+rVV10's values differed by a median 0.013 eV (1%). But three of those searches ended with another path or site, and had values up to fourfold, or 1.5 eV, apart. RPBE has no dispersion term, so can put a state that dispersion binds, as it does a large adsorbed molecule, far too high. The methods' agreement is therefore also counted without it. A value “on a cluster” is a hybrid's on the slab, corrected to the named method on a cluster that is cut from it, and so isn't independent of that hybrid's."}, {"for": ["hydroxylated α-Al₂O₃(0001), with 15.3 bridging OH per nm²"], "about": "Plane-wave PAW DFT on slabs in VASP 6.6.1, with no zero-point terms. A learned potential proposed the structures, r²SCAN+rVV10 converged them, and any other method is a single point on those. This sort of step hasn't been checked against measurements. Where 17 of our saddles' energies from the gas were set against experiments, mostly for small molecules on silicon and metals, r²SCAN+rVV10 was off by 0.38 eV on average (70% of their mean size), and too low in 16. On the same structures the error was 0.30 eV (55%) in rev-vdW-DF2, 0.28 eV (51%) in RPBE. These checks, and any counts of repeated searches, are from calculations in our DFT code, another code. On our DFT code's structures for 81 cases, VASP's barriers and energies differed from that code's by a mean 0.016 eV in r²SCAN+rVV10 (1.4% of their mean size), by 0.009 eV or less in HSE06-D3(BJ) and RPBE (under 1%), and by 0.031 eV in rev-vdW-DF2 (3%). In the 38 quickest of 64 cases that were repeated whole, r²SCAN+rVV10's values differed by a median 0.013 eV (1%). But three of those searches ended with another path or site, and had values up to fourfold, or 1.5 eV, apart. RPBE has no dispersion term, so can put a state that dispersion binds, as it does a large adsorbed molecule, far too high. The methods' agreement is therefore also counted without it."}], "members": [{"member": "amorphous SiO₂ with 4.1 OH per nm²", "note": "Its first exchange was kept to paired silanols, and so may be at another site than that exchange's own record has. It lies at whichever site of one amorphous patch its own search chose, so a difference from another member can be that of their sites.", "r²SCAN+rVV10": 1.29, "HSE06-D3(BJ)": 1.25, "rev-vdW-DF2": 1.22, "RPBE": 0.98}, {"member": "hydroxylated α-Al₂O₃(0001), with 15.3 bridging OH per nm²", "note": "Its own record lists a doubt. Its largest rise ends at a product far above its lowest.", "r²SCAN+rVV10": 0.29, "HSE06-D3(BJ)": 0.21, "rev-vdW-DF2": 0.25, "RPBE": -0.1}], "agreement": {"margin": 0.03, "all methods but RPBE": {"on_each_member's_sign": {"agree": 2, "disagree": 0}, "on_each_pair's_order": {"agree": 1, "disagree": 0}}, "all methods": {"on_each_member's_sign": {"agree": 1, "disagree": 1}, "on_each_pair's_order": {"agree": 1, "disagree": 0}}, "HSE06-D3(BJ) against r²SCAN+rVV10": {"on_each_member's_sign": {"agree": 2, "disagree": 0}, "on_each_pair's_order": {"agree": 1, "disagree": 0}, "mean_difference": -0.06, "mean_absolute_difference_as_percent_of_the_mean_size": 7.6, "mean_absolute_difference_in_changes_between_members_as_percent_of_their_mean_size": 4.0}, "rev-vdW-DF2 against r²SCAN+rVV10": {"on_each_member's_sign": {"agree": 2, "disagree": 0}, "on_each_pair's_order": {"agree": 1, "disagree": 0}, "mean_difference": -0.055, "mean_absolute_difference_as_percent_of_the_mean_size": 7.0, "mean_absolute_difference_in_changes_between_members_as_percent_of_their_mean_size": 3.0}, "RPBE against r²SCAN+rVV10": {"on_each_member's_sign": {"agree": 1, "disagree": 1}, "on_each_pair's_order": {"agree": 1, "disagree": 0}, "mean_difference": -0.35, "mean_absolute_difference_as_percent_of_the_mean_size": 44.3, "mean_absolute_difference_in_changes_between_members_as_percent_of_their_mean_size": 8.0}}}]}